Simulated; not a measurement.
{"formula": "TiCoNiGe", "space_group": "F-43m", "property": "magnetic ordering temperature, exchange couplings and magnons", "method": {"name": "r²SCAN linear response, with a classical Monte Carlo", "program": "The DFT code and UppASD 6.0.2"}, "notes": ["The spins are turned slightly, with all the electrons free to relax, and the energy is mapped on E = −Σ J e·e over pairs of unit vectors, so a positive J favours parallel spins.", "The Curie–Weiss temperature is much rougher than an ordering temperature, and can have the wrong sign where couplings compete.", "A coupling's neighbours are the number of such pairs that an atom of its first site has, on average.", "The remaining notes are on the crystal's structure and ground state.", "r²SCAN puts the magnetic metals Cr, Fe and Co too low in energy beside many of their compounds, so one that has been made can seem unstable, most of all where that element is among its competing phases.", "r²SCAN can give a metal moments that are too large, or that the real one lacks, and can choose the wrong order."], "caution": "Some of these results are doubtful; see the notes after them.", "structure": {"cell": {"a": 5.832}, "sites": [["Ti", "4a", 0, 0, 0], ["Co", "4c", 0.25, 0.25, 0.25], ["Ni", "4d", 0.75, 0.75, 0.75], ["Ge", "4b", 0.5, 0.5, 0.5]], "relaxed_in": "r²SCAN", "starting_structure": "a calculated one from the Open Quantum Materials Database"}, "values": {"neel_temperature_K": 123, "mean_field_temperature_K": 151, "curie_weiss_temperature_K": 11, "model_keeps_the_order": true, "magnon_bandwidth_meV": 84, "fastest_magnon_speed_km_per_s": 37, "mean_spins_with_what_they_induce_μB": {"Co": 1.61}, "chief_couplings": [{"pair": "Co–Co", "distance_Å": 4.12, "neighbours": 6, "spins": "parallel", "J_meV": 1.47}, {"pair": "Co–Co", "distance_Å": 4.12, "neighbours": 6, "spins": "opposed", "J_meV": -0.76}, {"pair": "Co–Co", "distance_Å": 5.83, "neighbours": 6, "spins": "opposed", "J_meV": -4.93}, {"pair": "Co–Co", "distance_Å": 7.14, "neighbours": 12, "spins": "parallel", "J_meV": 0.78}, {"pair": "Co–Co", "distance_Å": 7.14, "neighbours": 12, "spins": "opposed", "J_meV": 0.29}, {"pair": "Co–Co", "distance_Å": 8.25, "neighbours": 12, "spins": "parallel", "J_meV": 0.52}, {"pair": "Co–Co", "distance_Å": 9.22, "neighbours": 12, "spins": "parallel", "J_meV": 0.33}, {"pair": "Co–Co", "distance_Å": 9.22, "neighbours": 12, "spins": "opposed", "J_meV": 0.11}, {"pair": "Co–Co", "distance_Å": 10.91, "neighbours": 48, "spins": "half opposed", "J_meV": {"from": 0.03, "to": 0.14}}]}, "ground_state": {"method": "r²SCAN", "program": "dft", "energy_above_hull_meV_per_atom": 119, "magnetic_order": "antiferromagnetic"}, "notes_on_the_results": {"notes": ["With all its spins parallel, the crystal lies 49 meV per spin above this order in r²SCAN, which is far more than in the model. So its spins don't follow the model, and none of these values can be relied on.", "In this calculation it is a metal. The moment on Ni (0.21 μB) counts as induced, and not as a spin. Induced moments are by Hirshfeld's partitioning.", "All of one atom's couplings add up to: Co +64.1 meV. In such a sum each counts as positive where it favours this order. The model fades them out between 12 and 24 Å, and each sum is of the faded ones, though the chief couplings are given whole. Pairs that the crystal's symmetry relates have different couplings in this order, which no Heisenberg model on a rigid lattice would give. One cause may be that the order strains the cell, so that the pairs' lengths differ from those listed by up to 0.05 Å. The couplings are therefore averaged for all but the magnons, and then add up to: Co +38.9 meV. In the model, parallel spins lie 18 meV per spin above this order, with the structure held.", "In the model this order is stable against every small turn, so no spiral, canting or other order lies lower.", "The magnons are from linear spin-wave theory without anisotropy. The higher magnons would be broadened by the electrons' spin flips.", "The response is on a k-mesh of 864 points, with a smearing of 0.1 eV.", "A metal's distant couplings converge slowly. In our test on 142 metals of up to 16 atoms, by the force theorem, a k-mesh 1.5 times as fine, with the couplings faded out by 36 Å, changed the mean-field temperature by a median 1%. It changed those stiffnesses and magnon speeds that we would give as values by a median 3%, and one in ten by over 14%, and it reversed the order's stability against small turns in 9 of the metals.", "The remaining notes are on the crystal's structure and ground state.", "In its magnetic order, a distortion strains the crystal by up to 0.6% and shifts atoms by up to 0.03 Å, which is averaged out in the structure that is given."]}, "run_times": {"this_property": ["r²SCAN single point (8 atoms, 196 k-points, spin-polarised, light settings): 9 s on 4 vCPUs (Intel Xeon).", "r²SCAN single point with exchange couplings (8 atoms, 864 k-points, spin-polarised): 11 min on 8 vCPUs (Intel Xeon).", "UppASD, classical Heisenberg Monte Carlo temperature scan with the model's ground state and spin waves (2 spins and 1,162 couplings per cell, supercells of some thousands of spins): 7.1 min on 2 vCPUs (AMD EPYC).", "Together these used 1.8 vCPU-hours."]}}